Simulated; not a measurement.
{"formula": "Ti4Mo3Rh", "space_group": "Pmmm", "property": "relaxed structure and formation energy", "method": {"name": "r²SCAN", "program": "dft", "known_error": "On alloys and other crystals with few anions or none in our tests, it missed measured formation enthalpies by 0.05 eV per atom and volumes by 1.5% on average. Its competing phases and elements may have used any of our builds. Put on one zero, their energies agreed within 0.13 meV per atom in nine of ten, but about one magnetic run in fifty ended in another state."}, "notes": ["A learned potential took the relaxation's first steps, and DFT finished it. No distortion of lower symmetry was looked for, except any that an order of spins or orbitals brings, so the crystal may be unstable against one.", "The hull is built from a list of measured and predicted phases of these elements, in the same method. Most of those were relaxed by a learned potential and then loosely by DFT, which in a few left the potential's cell as it was.", "In our tests the cohesive energies of 22 transition metals missed by 0.4 eV per atom on average, and a compound carries its elements' errors in proportion.", "The states at the Fermi level are averaged over about 0.1 eV.", "A label such as Ti1 counts that element's sites, in the structure's order.", "The formation energy is relative to ω-Ti (lower in r²SCAN than its usual form), bcc Mo and fcc Rh.", "Our list of phases has no other structure of this formula, so none was compared."], "structure": {"cell": {"a": 3.102, "b": 4.479, "c": 8.857}, "sites": [["Ti", "1a", 0, 0, 0], ["Ti", "1c", 0, 0, 0.5], ["Ti", "2r", 0, 0.5, 0.2533], ["Mo", "1f", 0.5, 0.5, 0], ["Mo", "2s", 0.5, 0, 0.2513], ["Rh", "1h", 0.5, 0.5, 0.5]], "relaxed_in": "r²SCAN", "before_relaxation": {"source": "a calculated one from the Alexandria database", "space_group": "Pmmm", "cell": {"a": 3.132, "b": 4.479, "c": 8.886}, "sites": [["Ti", "1a", 0, 0, 0], ["Ti", "1c", 0, 0, 0.5], ["Ti", "2r", 0, 0.5, 0.2528], ["Mo", "1f", 0.5, 0.5, 0], ["Mo", "2s", 0.5, 0, 0.2505], ["Rh", "1h", 0.5, 0.5, 0.5]]}}, "values": {"formation_energy_eV_per_atom": -0.28, "energy_above_hull_meV_per_atom": 65, "cohesive_energy_eV_per_atom": 5.41, "band_gap_eV": 0.0, "states_at_fermi_level_per_eV_per_atom": 1.16, "unenhanced_sommerfeld_coefficient_mJ_per_K2_per_mol_of_atoms": 2.73, "density_g_per_cm3": 7.86, "volume_Å3_per_atom": 15.38, "magnetic_order": "none", "dimensions_of_bonding": 3, "is_polar": false, "nearest_neighbours_Å": {"Ti–Rh": 2.68, "Ti–Mo": 2.69}, "neighbours": {"Ti1": "8 Mo (4 at 2.71 and 4 at 2.72 Å) and 6 Ti (2 at 3.10 and 4 at 3.17 Å)", "Ti2": "4 Mo at 2.69 Å, 4 Rh at 2.72 Å and 6 Ti (2 at 3.10 and 4 at 3.13 Å)", "Ti3": "2 Rh at 2.68 Å, 6 Mo (4 at 2.72 and 2 at 2.73 Å) and 6 Ti (2 at 3.10, 2 at 3.13 and 2 at 3.17 Å)", "Mo1": "8 Ti (4 at 2.72 and 4 at 2.73 Å) and 6 Mo (2 at 3.10 and 4 at 3.16 Å)", "Mo2": "8 Ti (2 at 2.69, 2 at 2.71 and 4 at 2.72 Å), 4 Mo (2 at 3.10 and 2 at 3.16 Å) and 2 Rh at 3.14 Å", "Rh": "8 Ti (4 at 2.68 and 4 at 2.72 Å), 2 Rh at 3.10 Å and 4 Mo at 3.14 Å"}, "lowest_mixture_of_other_formulas": [{"formula": "Ti2Mo2Rh", "space_group": "I4/mmm", "share_of_atoms": 0.625, "formation_energy_eV_per_atom": -0.499, "structure_is_by_analogy": true}, {"formula": "Ti2Mo", "space_group": "C2/m", "share_of_atoms": 0.375, "formation_energy_eV_per_atom": -0.087, "structure_is_by_analogy": true}], "energy_above_that_mixture_meV_per_atom": 65}, "notes_on_the_results": {"notes": ["No lower state came from starting with parallel or opposed spins."]}, "run_times": {"relaxation_and_ground_state": ["The learned potential PET-MAD, first guess at the structure, which DFT may not use (8 atoms): 12 s on 4 vCPUs (AMD EPYC).", "r²SCAN single point, 21 runs: from 9 s (8 atoms, 252 k-points, light settings) to 38 s (16 atoms, 120 k-points, spin-polarised, light settings) on 4 vCPUs (AMD EPYC), summing to 6.3 min.", "r²SCAN single point, 3 runs (16 atoms, spin-polarised, light settings): from 11 s (144 k-points) to 14 s (135 k-points) on 16 vCPUs (AMD EPYC), summing to 39 s.", "r²SCAN relaxation, 2 runs (8 atoms): 8 s (288 k-points, 6 steps) and 10 s (704 k-points, 5 steps) on 16 vCPUs.", "r²SCAN single point with band energies (8 atoms, 378 k-points, bands at 318 k-points): 9 s on 16 vCPUs (AMD EPYC).", "Together these used 44 vCPU-minutes."]}}